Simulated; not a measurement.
{"formula": "C7H6N4NiS2", "space_group": "P2_1/c", "property": "orbital make-up of the electronic states", "method": {"name": "r²SCAN+rVV10, with Löwdin's projections of the states", "program": "our DFT code", "known_error": "In our tests on 61 crystals, our DFT code and VASP agreed within 0.05 eV on a centre and 1 point on a share nine times in ten, but another choice of orbitals often changes a share by 10 to 60% of itself, and typically moves a centre by 0.1 eV, or by 0.3 for an early metal's d and 0.7 for a metal's p."}, "notes": ["Our DFT code projects the states on free atoms' orbitals, made orthogonal by Löwdin's method, and our own script averages over energy, so counts and shares are approximate.", "A shell's centre is the mean energy of the middle 80% of its filled states, over all its element's atoms, and its marks are the means around their 10% and 90% points. Its count includes its share of the bonds, so a formally empty shell has one too.", "What a shell has below the lowest energy that is counted, as in the 2s bands of N, O and F, is left out, so its count can be short.", "Energies are from the valence-band top, and states are counted down to −12 eV. A shell may have gaps between its marks, so its centre is a mean and needn't be a level. Weight in a distant band can pull a mark far out, and the centre too.", "The shares of the highest filled and the lowest empty state are means over any states that are degenerate with them. Those within 0.3 eV can differ, since a flatter band nearby can outweigh that state.", "The rest of the states lies in shells that aren't named, such as most elements' outer s, or in no orbital, as between the atoms. Most metals' empty p shells aren't projected on, so their neighbours' counts and shares take in part of that weight.", "The remaining notes are on the crystal's structure and ground state.", "Without a U, the gap in r²SCAN+rVV10 of a compound with moments on an open d shell can be several times too narrow.", "r²SCAN+rVV10 can choose the wrong magnetic order, or give one to a crystal that really has none."], "values": {"filled_shells": {"Ni 3d": {"electrons_per_atom": 8.3, "centre_eV": -2.02, "lower_mark_eV": -4.7, "upper_mark_eV": -0.6}, "C 2p": {"electrons_per_atom": 2.5, "centre_eV": -5.33, "lower_mark_eV": -9.0, "upper_mark_eV": -2.2}, "N 2p": {"electrons_per_atom": 3.6, "centre_eV": -4.68, "lower_mark_eV": -8.3, "upper_mark_eV": -1.2}, "H 1s": {"electrons_per_atom": 0.6, "centre_eV": -6.08, "lower_mark_eV": -9.8, "upper_mark_eV": -3.8}, "S 3p": {"electrons_per_atom": 4.3, "centre_eV": -2.48, "lower_mark_eV": -6.4, "upper_mark_eV": -0.4}}, "shares_within_0.3_eV_of_the_valence_band_top_percent": {"S 3p": 48, "Ni 3d": 25, "N 2p": 20, "C 2p": 2, "the rest": 5}, "shares_within_0.3_eV_of_the_conduction_band_bottom_percent": {"N 2p": 38, "C 2p": 28, "Ni 3d": 24, "S 3p": 5, "H 1s": 1, "the rest": 4}, "shares_of_the_highest_filled_state_percent": {"S 3p": 51, "Ni 3d": 25, "N 2p": 18, "C 2p": 1, "the rest": 5}, "shares_of_the_lowest_empty_state_percent": {"Ni 3d": 69, "S 3p": 11, "N 2p": 10, "C 2p": 4, "the rest": 6}}, "structure": {"cell": {"a": 14.101, "b": 5.58, "c": 13.615, "beta": 101.85}, "sites": [["Ni", "2a", 0, 0, 0], ["Ni", "2b", 0.5, 0, 0], ["C", "4e", 0.0043, 0.0149, 0.6116], ["C", "4e", 0.1876, 0.5418, 0.4318], ["C", "4e", 0.203, 0.195, 0.1876], ["C", "4e", 0.2263, 0.104, 0.0924], ["C", "4e", 0.2841, 0.5446, 0.4256], ["C", "4e", 0.3239, 0.0991, 0.0849], ["C", "4e", 0.473, 0.5129, 0.884], ["N", "4e", 0.0042, 0.7084, 0.9218], ["N", "4e", 0.1577, 0.0299, 0.0146], ["N", "4e", 0.3529, 0.0251, 0.0032], ["N", "4e", 0.4728, 0.7085, 0.915], ["H", "4e", 0.1325, 0.6002, 0.369], ["H", "4e", 0.1402, 0.1073, 0.2061], ["H", "4e", 0.187, 0.113, 0.6811], ["H", "4e", 0.2657, 0.1715, 0.2488], ["H", "4e", 0.3073, 0.6045, 0.3588], ["H", "4e", 0.3794, 0.1554, 0.148], ["S", "4e", 0.0192, 0.7465, 0.6591], ["S", "4e", 0.474, 0.2599, 0.341]], "relaxed_in": "r²SCAN+rVV10", "starting_structure": "a measured one from the Crystallography Open Database"}, "ground_state": {"method": "r²SCAN+rVV10", "program": "our DFT code", "energy_above_hull_meV_per_atom": 245, "magnetic_order": "antiferromagnetic"}, "run_times": {"this_property": ["Our DFT code, r²SCAN+rVV10 single point with density of states (80 atoms, 45 k-points, 200-point k-mesh for the density of states, spin-polarised): 12 min on 16 vCPUs (AMD EPYC)."]}}